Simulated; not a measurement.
{"title": "A matched pair for the selective deposition of Ru: Ru(tmm)(CO)₃, with iPrOH as the inhibitor, on TiN(100) and on Si₃N₄", "precursor": "Ru(tmm)(CO)₃ [tricarbonyl(trimethylenemethane)ruthenium]", "inhibitor": "iPrOH [isopropanol]", "co-reactant": "H₂ [hydrogen]", "series": ["Selective deposition: Ru(tmm)(CO)₃ [tricarbonyl(trimethylenemethane)ruthenium], after each inhibitor, on two surfaces. The first is bare TiN(100), and the second is amorphous Si₃N₄ with 4.3 NH₂ and 4.3 NH per nm²"], "method": "Plane-wave PAW DFT, on periodic slabs. Learned potentials quenched any glass and proposed the poses and paths, and r²SCAN+rVV10 refined the lowest, so it gives the structures, bond lengths and charges. The other functionals' energies are single points on those structures, with hybrids only where the slab has a gap. A lower pose or path may exist, and only a few sorts of first reaction were searched. On a layer those were up to three sorts at what is left of the surface, and one attack on the inhibitor.", "known_errors": "Such calculations failed our test of whether they predict a measured selectivity. A kinetic rule, which we fixed beforehand, turned their energies into a call of growth on one surface, on the other, or with no selectivity. It was right for 22 of 50 published cases (44%), where always saying “no selectivity” is right for 25. Of the 25 selective cases it got 6 and had 3 backwards, and it called 9 of the other 25 selective. Where all the functionals agreed it was right for 19 of 38. On 24 further cases it got 11, as does that same guess. This tests the slabs, the energies and that rule together, and says nothing of any one energy's accuracy. The simpler comparisons of rates that are given here weren't tested themselves, and neither they nor the methods' agreement should be read as a forecast of whether or where a film grows. Each surface is one small, ideal patch, which is taken to stay as it is. A rate is that of the most reactive site that was found, however scarce, so a face with few such sites can seem as reactive as one with many. Steps, grain boundaries, dirt, later reactions, the precursor's decomposition in the gas and the growth of nuclei are left out, so a ratio of first steps' rates isn't a film's selectivity. This method's transition states missed our check against measurements: r²SCAN+rVV10 put 18 of 19, mostly of small molecules on silicon and metals, lower against the gas than experiments do, and was off by 0.38 eV on average (76% of their mean size, or 3.7 decades in a rate at 250 °C), and rev-vdW-DF2 by 0.30 eV (59%). A second check judged r²SCAN+rVV10's mean errors by pass marks that we fixed beforehand. Its measurements are mostly of small molecules, and its desorptions mostly of weakly bound ones, near 200 K. The 55 free-energy barriers to desorption from metals were 22% off, mostly too high, which passes, but is no better than guessing one value for all (rev-vdW-DF2 was 30% off, mostly too low, and misses). Without Au and Ag r²SCAN+rVV10's error is 32%, which would miss. The 31 on bare oxides and graphite were 18% off, which passes (rev-vdW-DF2 was 29% off, and misses). The 20 prefactors of desorption were 1.5 decades off, mostly too high, which only just passes, but is no better than guessing one value for all. The 16 free-energy barriers to a first reaction on metals were 26% off, mostly too low, which misses (rev-vdW-DF2 was 26% off, mostly too low, and misses). The 14 free-energy barriers to a layer's decomposition on metals were 51% off, mostly too high, which misses, and is no better than guessing one value for all (rev-vdW-DF2 was 50% off, and misses). The worst was four times too high, in a perfect layer that left its fragments no free site, and 3 more layers gave no value. The 10 chances that a precursor reacts at a collision were 4.2 decades off, too high in 8, which misses, and is no better than guessing one value for all (rev-vdW-DF2 was 4.0 decades off, too high in 8, and misses). About half of those references are our estimates from the dose that saturates a face, whereas the calculation is for its best site. The 12 chances that H₂ or CH₄ reacts at a collision with a metal were 1.6 decades off, too high in 12, which passes (rev-vdW-DF2 was 1.0 decades off, too high in 10, and passes). The 43 full layers' densities were 27% off, which misses. On metals the outcome was right for 42 of 43 molecules that react on heating, and 18 of 27 that leave whole, which misses. Another 5 of its slowest cases hadn't ended. No rate was checked for a precursor of Mo, Ru or Hf, on a native oxide, or for any precursor on a layer. The Si₃N₄ slab isn't in its lowest form. The values here count from the slab as it was prepared, unless they say otherwise.", "definitions": "Energies are electronic ones, in eV, with no zero-point term. A binding energy, a top and a reaction energy count from the surface and the molecule apart, and are negative where they lie lower. A reaction's top is its highest saddle, or what stands in for one, and its products may lie higher still. Its barrier is that top above the whole molecule's bound state, as it's given. No barrier was searched between that state and the gas or a path's start, so the desorption barrier is taken as the binding's size. A reaction's values are those of the site where its path was followed, and its product may lie lower at another. A table of the fastest reaction's rates takes each method's own fastest at each temperature. But on a layer each reaction's way in from the gas was followed too, and gives the top where it's the harder step. A layer's loss counts from the intact layer, with any co-reactant apart. It's that of one of the better-held molecules, so a weaker one may go sooner, and the last ones later. A method that has no value for it is given r²SCAN+rVV10's in the fates. Those and the uptakes are a freshly dosed layer's, before any co-reactant. A star marks what is bound to the surface, and ·H a molecule or ligand that has taken up a hydrogen.", "rates": {"about": "Rates are by transition-state theory, from each named method's energies on r²SCAN+rVV10's structures, with a value for each temperature. The spread is the range of the methods' logarithms. rev-vdW-DF2 and optB88-vdW are close kin, so their agreement shows little. Gases are ideal, with their translation, rigid rotation, symmetry number and spin. Calculated vibrations are r²SCAN+rVV10's harmonic ones, of the whole molecule and of the surface's light atoms that it engages. A small imaginary one counts as real, and any under 50 cm⁻¹ is raised to that. Estimated vibrations come from a rule of ours, which turns a gas's rigid motions into soft vibrations and is fitted to calculated ones, so their prefactors are only typical ones. On 919 calculated states, most of them outside that fit, it misses the free energy's thermal part by 12% on average (about 13-fold in a rate at 280 °C), and by far more with bulky ligands, so it's shifted to match a like calculated state where there is one. For a bulky precursor that is bonded or reacting on an insulator's layer, that shift instead comes from fits of ours to how tightly its structure is held, made on about 4,000 calculated states. With each face left out in turn, they miss those states' thermal part by 5% on average (about threefold in a rate at 250 °C). They're less sure in the most crowded states, and at a top that is no saddle. On a conductor's layer the same fits are used, and are less sure, since they were made on insulators. They're corrected there by half of their mean miss on the clean face, for that precursor or else for others. Every site is taken to cover 0.2 nm², to match the calculated one, to ignore its neighbours and to trap each molecule that strikes it while it's empty. Desorption follows from that by detailed balance. “At once” marks a constant over kT/h, about 10¹³ s⁻¹, where this theory fails and no spread is given. A reaction's rate is how fast an unreacted site is converted for good, if that were its only reaction. A product can fall back until its by-product leaves, or until a further step uses it up, which is assumed to take a second. Only the time that a site spends unreacted is counted, so a rate can exceed that step's. A layer's group that leaves as a molecule counts as lost only once it's in the gas. An H atom that splits off an arriving molecule on a metal is assumed not to return. The rate includes the wait for a molecule, so it can't exceed the collisions, and methods that all reach that limit may still differ on the barrier. Tunnelling, other conformers and a weakly bound molecule's free gliding are left out, so the spread isn't the whole error. These are single steps on an ideal face, and not rates of growth.", "celsius": [150, 250, 350], "pressures_Pa": {"precursor": 10, "inhibitor": 100, "co-reactant": 100}}, "surfaces": {"TiN(100)": {"is": "bare TiN(100)", "work_function_eV": {"r²SCAN+rVV10": 2.79}}, "Si₃N₄": {"is": "amorphous Si₃N₄ with 4.3 NH₂ and 4.3 NH per nm²", "note": "This is one patch of 1.2 nm² of one glass, whose sites differ from each other and from other patches'. Its top has tetrahedra that share an edge, which may be unusually reactive.", "slab's_band_edges_from_the_vacuum_eV": {"r²SCAN+rVV10": {"highest_filled": -4.53, "lowest_empty": -0.76}, "HSE06-D3(BJ)": {"highest_filled": -5.15, "lowest_empty": -0.75}}}}, "precursor_on_the_clean_surfaces": {"TiN(100)": {"cell": "1.16 nm², 104 atoms before the gas, 3×3 k-points and 540 eV", "whole_molecule": {"held_by": "2 bonds between its C and the face's Ti and 3 bonds between its O and the face's Ti", "shortest_distances_Å": {"its C to the face's Ti": 2.13, "its O to the face's Ti": 2.13}, "its_most_stretched_bond": "C–O, by 8%", "bader_charge_of_the_bound_molecule_e": -1.15, "binding_energy_eV": {"r²SCAN+rVV10": -1.53, "rev-vdW-DF2": -1.04, "optB88-vdW": -1.26, "spread": "0.49 eV (32%)"}, "vibrations": "calculated", "desorption": {"log10_prefactor_per_second_at_250_C": 19.3, "log10_rate_constant_per_second": {"r²SCAN+rVV10": [1.7, 7.4], "rev-vdW-DF2": [7.6, 9.9, 11.4], "optB88-vdW": [5.0, 7.8, 9.6]}}}, "fastest_reaction_by_r²SCAN+rVV10_at_250_C": {"equation": "Ru(tmm)(CO)₃ → Ru(tmm)(CO)₂* + CO*", "doubts": ["Some of these results are doubtful; see the notes after them."], "sort": "scission of its Ru–CO bond", "lengths_at_its_top_Å": {"Ru–C, parting": 2.74}, "bader_charge_of_the_gas's_atoms_at_its_end_e": -1.15, "reaction_energy_eV": {"r²SCAN+rVV10": -1.75, "rev-vdW-DF2": -1.32, "optB88-vdW": -1.57, "spread": "0.43 eV (25%)"}, "vibrations": "calculated", "log10_prefactor_per_second_at_250_C": 13.1, "notes_on_the_results": {"doubts": ["By r²SCAN+rVV10 at 250 °C its product mostly falls back, so its rate rests on the assumed further step, and would be higher if that is quicker, as when its parts move apart on the metal or one of them desorbs.", "Its reaction energy is that of a lower form of the product, to which no way was calculated."]}}, "other_reactions": [{"equation": "Ru(tmm)(CO)₃ → RuC₇H₆O₃*, with new covalent bonds", "r²SCAN+rVV10": {"reaction_energy_eV": -1.32}, "notes_on_the_results": {"doubts": ["At 250 °C its product mostly falls back."]}}, {"equation": "Ru(tmm)(CO)₃ → C₇H₅O₃Ru* + H*, by C–H scission, with the H going to the face's N", "r²SCAN+rVV10": {"reaction_energy_eV": 0.11}, "notes_on_the_results": {"doubts": ["At 250 °C its product mostly falls back."]}}]}, "Si₃N₄": {"cell": "1.16 nm², 105 atoms before the gas, 1×1 k-points and 540 eV", "whole_molecule": {"held_by": "no bond or hydrogen bond, going by distances", "shortest_distances_Å": {"its H to the face's N": 2.42}, "bader_charge_of_the_bound_molecule_e": -0.03, "binding_energy_eV": {"r²SCAN+rVV10": -0.68, "rev-vdW-DF2": -0.58, "optB88-vdW": -0.78, "HSE06-D3(BJ)": -0.76, "ωB97M-V": -0.72, "spread": "0.20 eV (29%)"}, "vibrations": "calculated", "desorption": {"log10_prefactor_per_second_at_250_C": 17.0, "log10_rate_constant_per_second": {"r²SCAN+rVV10": [10.3, 11.6, 12.4], "rev-vdW-DF2": [11.5, 12.6, "at once"], "optB88-vdW": [9.1, 10.6, 11.7], "HSE06-D3(BJ)": [9.3, 10.8, 11.8], "ωB97M-V": [9.8, 11.2, 12.1], "spread": [2.4, 2.0, null]}}}, "fastest_reaction_by_r²SCAN+rVV10_at_250_C": {"equation": "Ru(tmm)(CO)₃ → Ru(tmm)(CO)₂* + CO", "sort": "loss of its CO to the gas", "lengths_at_its_top_Å": {"Ru–C, parting": 2.59, "Ru–N, forming": 2.79}, "reaction_energy_with_the_by_product_in_the_gas_eV": {"r²SCAN+rVV10": 0.4, "rev-vdW-DF2": 0.5, "optB88-vdW": 0.27, "HSE06-D3(BJ)": 0.17, "ωB97M-V": 0.06, "spread": "0.44 eV (110%)"}, "desorption_barrier_of_the_by_product_eV": {"r²SCAN+rVV10": 0.23, "rev-vdW-DF2": 0.2, "optB88-vdW": 0.27, "HSE06-D3(BJ)": 0.23, "ωB97M-V": 0.22, "spread": "0.07 eV (30%)"}, "vibrations": "calculated", "log10_prefactor_per_second_at_250_C": 13.0}, "other_reactions": [{"equation": "N–H* + Ru(tmm)(CO)₃ → N–Ru(CO)₃(tmm·H)*", "doubts": ["Some of these results are doubtful; see the notes after them."], "r²SCAN+rVV10": {"reaction_energy_eV": -0.41}, "notes_on_the_results": {"doubts": ["At 250 °C its product mostly falls back.", "Its saddle is very loose, or another motion's.", "Its reaction energy is that of a lower form of the product, to which no way was calculated."]}}, {"equation": "Ru(tmm)(CO)₃ → RuC₇H₆O₃(NH₂)*, with what it took from the face in brackets", "r²SCAN+rVV10": {"reaction_energy_eV": -0.61}}]}}, "inhibitor_on_the_clean_surfaces": {"TiN(100)": {"cell": "1.16 nm², 104 atoms before the gas, 3×3 k-points and 540 eV", "doubts": ["Some of these results are doubtful; see the notes after them."], "whole_molecule": {"held_by": "1 bond between its O and the face's Ti and 1 hydrogen bond between its H and the face's N", "shortest_distances_Å": {"its O to the face's Ti": 2.26, "its H to the face's N": 2.25}, "bader_charge_of_the_bound_molecule_e": -0.03, "binding_energy_eV": {"r²SCAN+rVV10": -0.95, "rev-vdW-DF2": -0.82, "optB88-vdW": -0.92, "spread": "0.13 eV (14%)"}, "vibrations": "calculated", "desorption": {"log10_prefactor_per_second_at_250_C": 16.8, "log10_rate_constant_per_second": {"r²SCAN+rVV10": [6.8, 8.7, 10.0], "rev-vdW-DF2": [8.3, 9.9, 11.0], "optB88-vdW": [7.1, 8.9, 10.2], "spread": [1.5, 1.2, 1.0]}}}, "fastest_reaction_by_r²SCAN+rVV10_at_250_C": {"equation": "iPrOH → OiPr* + H*, by O–H scission, with the H going to the face's N", "doubts": ["Some of these results are doubtful; see the notes after them."], "sort": "scission of its O–H bond at the face's N", "lengths_at_its_top_Å": {"O–H, parting": 1.27, "H–N, forming": 1.26}, "bader_charge_of_the_gas's_atoms_at_its_end_e": -0.27, "vibrations": "calculated", "log10_prefactor_per_second_at_250_C": 12.8, "notes_on_the_results": {"doubts": ["By r²SCAN+rVV10 at 250 °C its H could return within a second, so its rate holds only if that H is carried off."]}}, "other_reactions": [{"equation": "iPrOH → C₃H₇O* + H*, by C–H scission, with the H going to the face's N", "notes_on_the_results": {"doubts": ["At 250 °C its product mostly falls back."]}}, {"equation": "iPrOH → C₃H₇O* + H*, by C–H scission, on the face's metal atoms", "doubts": ["Some of these results are doubtful; see the notes after them."], "notes_on_the_results": {"doubts": ["Its reaction energy is that of a lower form of the product, to which no way was calculated."]}}], "notes_on_the_results": {"doubts": ["The program warned of the electronic state or energy of the bound molecule (density in vacuum)."]}}, "Si₃N₄": {"cell": "1.16 nm², 105 atoms before the gas, 1×1 k-points and 540 eV", "whole_molecule": {"held_by": "1 hydrogen bond between its H and the face's N and 2 hydrogen bonds between its O and the face's H", "shortest_distances_Å": {"its H to the face's N": 1.92, "its O to the face's H": 1.97}, "bader_charge_of_the_bound_molecule_e": -0.03, "binding_energy_eV": {"r²SCAN+rVV10": -0.91, "rev-vdW-DF2": -0.84, "optB88-vdW": -0.95, "HSE06-D3(BJ)": -0.92, "ωB97M-V": -0.89, "spread": "0.11 eV (12%)"}, "vibrations": "calculated", "desorption": {"log10_prefactor_per_second_at_250_C": 16.9, "log10_rate_constant_per_second": {"r²SCAN+rVV10": [7.3, 9.1, 10.3], "rev-vdW-DF2": [8.0, 9.7, 10.9], "optB88-vdW": [6.8, 8.7, 10.0], "HSE06-D3(BJ)": [7.2, 9.0, 10.3], "ωB97M-V": [7.5, 9.3, 10.5], "spread": [1.2, 1.0, 0.9]}}}, "fastest_reaction_by_r²SCAN+rVV10_at_250_C": {"equation": "iPrOH → OiPr* + H*, by O–H scission, opening one of the face's Si–N bonds", "sort": "scission of its O–H bond", "lengths_at_its_top_Å": {"O–H, parting": 1.78, "N–Si, parting": 1.91, "H–N, forming": 1.03, "O–Si, forming": 2.4}, "bader_charge_of_the_gas's_atoms_at_its_end_e": -0.5, "vibrations": "calculated", "log10_prefactor_per_second_at_250_C": 11.7}, "other_reactions": [{"equation": "NH₂* + iPrOH → OiPr* + NH₃", "r²SCAN+rVV10": {"reaction_energy_with_the_by_product_in_the_gas_eV": -0.72}}]}}, "inhibitor_layers": {"TiN(100)": {"form": "a layer of C₃H₇O from iPrOH, held by O–Ti bonds (iPrOH → C₃H₇O* + ½ H₂)", "doubts": ["Some of these results are doubtful; see the notes after them."], "molecules_in_the_cell": 9, "molecules_per_nm2": 5.0, "bonds_to_the_face": {"O–Ti": {"for_each_molecule": 1.0, "mean_Å": 1.83}}, "share_of_the_face_hidden_from_above": 0.98, "widest_opening_from_above_Å": 0.6, "widest_opening_with_one_missing_Å": 2.5, "energy_of_adding_the_first_eV": {"r²SCAN+rVV10": -1.5, "rev-vdW-DF2": -1.26, "optB88-vdW": -1.45, "spread": "0.24 eV (16%)"}, "loss_by_heat": {"equation": "C₃H₇O* → C₃H₇* + O*", "doubts": ["Some of these results are doubtful; see the notes after them."], "vibrations": "calculated and estimated", "log10_rate_of_crossing_its_top_per_molecule_per_second": {"r²SCAN+rVV10": [-5.8, -2.1, 0.4], "rev-vdW-DF2": [-6.8, -2.9, -0.2], "optB88-vdW": [-1.8, 0.7]}, "notes_on_the_results": {"doubts": ["By r²SCAN+rVV10 at 250 °C its product mostly falls back, so its rate of crossing is an upper limit on its decomposing by this path.", "In C₃H₇O* → C₃H₇* + O* nothing was followed to the gas. Its products lie where the path ended, which may be far above their lowest places. So the molecule may decompose nearly as fast as it crosses that top."]}}, "loss_by_H₂": {"equation": "C₃H₇O* + H₂ → iPrOH + H*", "note": "In r²SCAN+rVV10 its top is crossed far faster than this, and the rate is set by the escape of what leaves.", "reaction_energy_with_the_by_product_adsorbed_eV": {"r²SCAN+rVV10": 0.64, "rev-vdW-DF2": 0.63, "optB88-vdW": 0.68, "spread": "0.05 eV (8%)"}, "reaction_energy_with_the_by_product_in_the_gas_eV": {"r²SCAN+rVV10": 1.73, "rev-vdW-DF2": 1.49, "optB88-vdW": 1.72, "spread": "0.24 eV (14%)"}, "vibrations": "calculated", "log10_rate_per_molecule_per_second": {"r²SCAN+rVV10": [-12.1, -8.1], "rev-vdW-DF2": [-9.3, -5.8, -3.5], "optB88-vdW": [-12.1, -8.0]}, "notes_on_the_results": {"doubts": ["This is of H₂'s binding. No bound state of the whole molecule was found."]}}, "notes_on_the_results": {"doubts": ["The program warned of the cell with 4 molecules (density in vacuum).", "The program warned of the cell with 5 molecules (density in vacuum).", "The program warned of the cell with 6 molecules (density in vacuum).", "The program warned of the cell with 7 molecules (density in vacuum).", "The program warned of the cell with 8 molecules (density in vacuum).", "The program warned of the cell with 9 molecules (density in vacuum).", "The program warned of the layer with a hole (density in vacuum)."]}}, "Si₃N₄": {"form": "a layer of C₃H₇O and H from iPrOH, held by O–Si bonds, in which each molecule has opened one of the face's own bonds (iPrOH → C₃H₇O* + H*)", "doubts": ["Some of these results are doubtful; see the notes after them."], "molecules_in_the_cell": 2, "molecules_per_nm2": 1.7, "height_Å": 3.8, "bonds_to_the_face": {"O–Si": {"for_each_molecule": 1.0, "mean_Å": 1.65}}, "share_of_the_face_hidden_from_above": 0.41, "widest_opening_from_above_Å": 6.1, "widest_opening_with_one_missing_Å": 8.3, "face's_protons_left_in_the_cell": {"N–H": 17}, "energy_of_adding_the_first_eV": {"r²SCAN+rVV10": -1.88, "rev-vdW-DF2": -1.7, "optB88-vdW": -1.87, "HSE06-D3(BJ)": -1.83, "ωB97M-V": -1.88, "spread": "0.18 eV (10%)"}, "notes_on_the_results": {"doubts": ["By r²SCAN+rVV10 this form wouldn't be taken up in 100 s at 100 Pa and then stay for a second, between 100 and 300 °C, so the layer may not form.", "The layer that we call full hides 41% of the face, not counting the face's own groups, and has an opening 6.1 Å wide. One more molecule can be added, and only our criterion on its energy stops the layer there.", "Its first molecule's energy is -1.88 eV in r²SCAN+rVV10, where the separate calculation of its reactions on the clean face gave -1.16, at another site or in another pose or cell."]}}}, "precursor_on_a_full_layer": {"TiN(100)": {"note": "These take the layer as given, though r²SCAN+rVV10 doesn't show it to stay at 350 °C.", "cell": "1.78 nm², with 259 atoms in the slab and its layer, 2×2 k-points and a cutoff of 540 eV", "not_searched": ["The clean face's reaction Ru(tmm)(CO)₃ → C₇H₅O₃Ru* + H*, by C–H scission, with the H going to the face's N wasn't searched here.", "The clean face's reaction Ru(tmm)(CO)₃ → RuC₇H₆O₃*, with new covalent bonds wasn't searched here."], "whole_molecule": {"held_by": "no bond or hydrogen bond, going by distances", "shortest_distances_Å": {"its C to an inhibitor's H": 2.78}, "height_of_its_Ru_above_the_undisturbed_layer's_highest_heavy_atom_Å": 3.3, "bader_charge_of_the_bound_molecule_e": -0.01, "binding_energy_eV": {"r²SCAN+rVV10": -0.47, "rev-vdW-DF2": -0.38, "optB88-vdW": -0.57, "spread": "0.19 eV (40%)"}, "vibrations": "estimated", "desorption": {"log10_rate_constant_per_second": {"r²SCAN+rVV10": ["at once", "at once", "at once"], "rev-vdW-DF2": ["at once", "at once", "at once"], "optB88-vdW": [12.1, "at once", "at once"]}}}, "fastest_reaction_by_r²SCAN+rVV10_at_250_C": {"equation": "Ru(tmm)(CO)₃ → Ru(tmm)(CO)₂* + CO*", "doubts": ["Some of these results are doubtful; see the notes after them."], "sort": "scission of its Ru–CO bond", "lengths_at_its_top_Å": {"Ru–C, parting": 3.08}, "reaction_energy_eV": {"r²SCAN+rVV10": 0.71, "rev-vdW-DF2": 0.86, "optB88-vdW": 0.57, "spread": "0.29 eV (41%)"}, "vibrations": "estimated", "log10_prefactor_per_second_at_250_C": 12.7, "notes_on_the_results": {"doubts": ["By r²SCAN+rVV10 at 250 °C its product mostly falls back, so its rate rests on the assumed further step, and would be higher if that is quicker."]}}}, "Si₃N₄": "It wasn't calculated, since this layer isn't shown to stay at any of these temperatures, by any of the methods."}, "precursor_on_a_layer_with_one_molecule_missing": {"TiN(100)": {"note": "These take the layer as given, though r²SCAN+rVV10 doesn't show it to stay at 350 °C.", "cell": "1.78 nm², with 248 atoms in the slab and its layer, 2×2 k-points and a cutoff of 540 eV", "not_searched": ["The clean face's reaction Ru(tmm)(CO)₃ → C₇H₅O₃Ru* + H*, by C–H scission, with the H going to the face's N wasn't searched here.", "The clean face's reaction Ru(tmm)(CO)₃ → RuC₇H₆O₃*, with new covalent bonds wasn't searched here."], "whole_molecule": {"held_by": "no bond or hydrogen bond, going by distances", "shortest_distances_Å": {"its O to an inhibitor's H": 2.53}, "height_of_its_Ru_above_the_undisturbed_layer's_highest_heavy_atom_Å": 1.9, "bader_charge_of_the_bound_molecule_e": -0.02, "binding_energy_eV": {"r²SCAN+rVV10": -0.58, "rev-vdW-DF2": -0.47, "optB88-vdW": -0.73, "spread": "0.26 eV (45%)"}, "vibrations": "estimated", "desorption": {"log10_rate_constant_per_second": {"r²SCAN+rVV10": [12.0, "at once", "at once"], "rev-vdW-DF2": ["at once", "at once", "at once"], "optB88-vdW": [10.1, 11.6, 12.5]}}}}, "Si₃N₄": "It wasn't calculated, since this layer isn't shown to stay at any of these temperatures, by any of the methods."}, "comparison": {"about": "These are calculated steps on ideal slabs, and no forecast of whether or where a film grows, even where the methods agree. A rule that we built on such steps called 22 of 50 published cases of selective deposition rightly (44%), where always saying “no selectivity” gets 25. What follows comes from the same states as the rates above. The precursor's uptake is how often an empty site gains it for at least a second. Where the bound molecule stays that long, every collision is assumed to count, less any that a calculated saddle before that state turns back. Otherwise it's the collisions times the chance of its likeliest reaction that leaves its central atom there. It has a range where a product can fall back or carry that atom off, or where the whole molecule, if it ignored its neighbours, would fill most sites but leaves within a second, as the further step that uses that state up takes a second or no time. Where r²SCAN+rVV10 has a by-product leave within that second, its calculated exit is the further step, and gives no range. By our own criterion the inhibitor stays where a lone molecule takes the layer's form within 100 s at 100 Pa, and then can't return to the gas within a second. A form that loses an H to a metal, or an acidic one to a bare metallic nitride's N or a metal's adsorbed O (whose hop to the metal is assumed), stays instead unless it's over 0.2 eV uphill in free energy, with that H adsorbed or gone as H₂ at 0.1 Pa, and always where we lack the H's energy. The layer is then taken to be complete, unless heat removes one of its molecules, or takes one over the top of a scission on a metal (other than a β hydrogen's), within a second, which may only thin it, and the precursor then has no rate. Nor has it where a form that wouldn't last crosses such a top, or loses one of two fragments other than H, sooner than it returns to the gas. Otherwise, where no form stays the surface is taken to be clean, though a few molecules may still break there, and where only another form does, whose layer wasn't calculated, the precursor has no rate. A layer is full by our own cut-off on what a further molecule gains, and a missing molecule's site is as it was before the inhibitor came. Further bonds, cross-links and reactions of a molecule's leftover ligands are left out, and only a few sorts of loss were searched. A form that has given off a by-product is assumed not to return, though on a hydroxylated oxide it might, by taking a neighbouring OH's proton.", "the_inhibitor's_fate": {"TiN(100)": {"r²SCAN+rVV10": ["stays", "stays", "may decompose"], "rev-vdW-DF2": ["stays", "stays", "stays"], "optB88-vdW": ["stays", "stays", "may decompose"]}, "Si₃N₄": {"r²SCAN+rVV10": ["doesn't stay by the paths that were found", "doesn't stay by the paths that were found", "doesn't stay by the paths that were found"], "rev-vdW-DF2": ["doesn't stay by the paths that were found", "doesn't stay by the paths that were found", "doesn't stay by the paths that were found"], "optB88-vdW": ["doesn't stay by the paths that were found", "doesn't stay by the paths that were found", "doesn't stay by the paths that were found"], "HSE06-D3(BJ)": ["doesn't stay by the paths that were found", "doesn't stay by the paths that were found", "doesn't stay by the paths that were found"], "ωB97M-V": ["doesn't stay by the paths that were found", "doesn't stay by the paths that were found", "doesn't stay by the paths that were found"]}}, "log10_of_the_precursor's_uptake_on_TiN(100)_over_that_on_Si₃N₄": {"without the inhibitor": {"r²SCAN+rVV10": ["9.8 to 14.6", "7.6 to 13.8", "4.3 to 12.1"], "rev-vdW-DF2": ["6.8 to 14.6", "3.6 to 12.0", "0.9 to 9.7"], "optB88-vdW": ["6.6 to 12.8", "3.6 to 11.2", "0.9 to 9.0"], "spread": [3.2, 4.0, 3.4]}}, "at_250_C": {"without the inhibitor": "By r²SCAN+rVV10, on TiN(100) the precursor is taken up by reacting (Ru(tmm)(CO)₃ → Ru(tmm)(CO)₂* + CO*), at about 10^3 s⁻¹, or at about 10^4 s⁻¹ if the product of another path (Ru(tmm)(CO)₃ → RuC₇H₆O₃*, with new covalent bonds), which can fall back, is used up at once. On Si₃N₄ the precursor is taken up by reacting (Ru(tmm)(CO)₃ → Ru(tmm)(CO)₂* + CO), at about 10^-10 s⁻¹, or at about 10^-5 s⁻¹ if the product of another path (N–H* + Ru(tmm)(CO)₃ → N–Ru(CO)₃(tmm·H)*), which can fall back, is used up at once. Its calculated uptake is at least tenfold faster on TiN(100) by all 3 methods."}}, "run_times": {"about": "Measured hours of all the calculations that this pair draws on, most of which other records share. A card is a GPU.", "programs": ["dft", "dft", "PET-MAD-S 1.6.0", "dft-python", "simple-dftd3 1.7"], "r²SCAN+rVV10": {"core_hours": 2727.69}, "rev-vdW-DF2": {"core_hours": 210.21}, "optB88-vdW": {"core_hours": 289.26}, "HSE06-D3(BJ)": {"core_hours": 6.62, "card_hours": 0.1}, "ωB97M-V": {"core_hours": 13.32, "card_hours": 0.17}, "searches, and other runs": {"core_hours": 958.99, "card_hours": 0.27}}}